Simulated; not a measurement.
{"formula": "Sr2MgGa7", "space_group": "P-4m2", "property": "relaxed structure and formation energy", "method": {"name": "r²SCAN", "program": "dft", "known_error": "On alloys and other crystals with few anions or none in our tests, it missed measured formation enthalpies by 0.05 eV per atom and volumes by 1.5% on average. Its competing phases and elements may have used any of our builds. Put on one zero, their energies agreed within 0.13 meV per atom in nine of ten, but about one magnetic run in fifty ended in another state."}, "notes": ["A learned potential took the relaxation's first steps, and DFT finished it. No distortion of lower symmetry was looked for, except any that an order of spins or orbitals brings, so the crystal may be unstable against one.", "The hull is built from a list of measured and predicted phases of these elements, in the same method. Most of those were relaxed by a learned potential and then loosely by DFT, which in a few left the potential's cell as it was.", "The states at the Fermi level are averaged over about 0.1 eV.", "A label such as Ga1 counts that element's sites, in the structure's order.", "The formation energy is relative to fcc Sr (ferromagnetic in r²SCAN, unlike the real metal; the moments lower that metal by about 8 meV per Sr atom), hcp Mg and α-Ga.", "Our list of phases has no other structure of this formula, so none was compared."], "values": {"formation_energy_eV_per_atom": -0.469, "energy_above_hull_meV_per_atom": 0, "cohesive_energy_eV_per_atom": 2.99, "band_gap_eV": 0.0, "states_at_fermi_level_per_eV_per_atom": 0.22, "unenhanced_sommerfeld_coefficient_mJ_per_K2_per_mol_of_atoms": 0.52, "density_g_per_cm3": 5.33, "volume_Å3_per_atom": 21.43, "magnetic_order": "none", "dimensions_of_bonding": 3, "is_polar": false, "nearest_neighbours_Å": {"Ga–Ga": 2.52, "Mg–Ga": 2.7, "Sr–Ga": 3.34}, "neighbours": {"Sr": "14 Ga at 3.34 to 3.62 Å and 2 Mg at 3.62 Å", "Mg": "8 Ga (4 at 2.70 and 4 at 3.12 Å) and 4 Sr at 3.62 Å [distorted cuboctahedron]", "Ga1": "4 Ga at 2.70 Å, 4 Mg at 3.12 Å and 4 Sr at 3.62 Å [distorted cuboctahedron]", "Ga2 and Ga3": "8 Ga (4 at 2.63 and 4 at 3.12 Å) and 4 Sr at 3.44 Å [distorted cuboctahedron]", "Ga4": "5 Ga (1 at 2.52 and 4 at 2.63 Å) and 4 Sr at 3.34 Å", "Ga5": "3 Ga (1 at 2.52 and 2 at 2.70 Å), 2 Mg at 2.70 Å and 4 Sr at 3.38 Å"}, "lowest_mixture_of_other_formulas": [{"formula": "SrGa4", "space_group": "I4/mmm", "share_of_atoms": 0.5, "formation_energy_eV_per_atom": -0.479, "structure_is_from": "the Materials Project"}, {"formula": "SrMgGa3", "space_group": "I-4m2", "share_of_atoms": 0.5, "formation_energy_eV_per_atom": -0.46, "structure_is_by_analogy": true}], "energy_above_that_mixture_meV_per_atom": 0}, "structure": {"cell": {"a": 4.408, "c": 11.026}, "sites": [["Sr", "2g", 0, 0.5, 0.2605], ["Mg", "1a", 0, 0, 0], ["Ga", "1b", 0.5, 0.5, 0], ["Ga", "1c", 0.5, 0.5, 0.5], ["Ga", "1d", 0, 0, 0.5], ["Ga", "2g", 0, 0.5, 0.6302], ["Ga", "2g", 0, 0.5, 0.8587]], "relaxed_in": "r²SCAN", "before_relaxation": {"source": "a calculated one from the Alexandria database", "space_group": "P-4m2", "cell": {"a": 4.434, "c": 11.298}, "sites": [["Sr", "2g", 0, 0.5, 0.257], ["Mg", "1a", 0, 0, 0], ["Ga", "1b", 0.5, 0.5, 0], ["Ga", "1c", 0.5, 0.5, 0.5], ["Ga", "1d", 0, 0, 0.5], ["Ga", "2g", 0, 0.5, 0.6323], ["Ga", "2g", 0, 0.5, 0.859]]}}, "notes_on_the_results": {"notes": ["The relaxed crystal is itself among the listed phases, one from Alexandria.", "No moments survive from a start with parallel spins."]}, "run_times": {"relaxation_and_ground_state": ["The learned potential PET-MAD, first guess at the structure, which DFT may not use (10 atoms): 16 s on 4 vCPUs (AMD EPYC).", "r²SCAN single point, 4 runs (10 atoms): from 11 s (144 k-points, light settings) to 18 s (144 k-points, spin-polarised, light settings) on 4 vCPUs (AMD EPYC), summing to 60 s.", "r²SCAN relaxation (10 atoms, 196 k-points, 5 steps): 10 s on 16 vCPUs (AMD EPYC).", "r²SCAN single point with band energies (10 atoms, 200 k-points, bands at 121 k-points): 15 s on 16 vCPUs (AMD EPYC).", "Together these used 12 vCPU-minutes."]}}